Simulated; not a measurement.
{"formula": "KGaAsH", "space_group": "P3m1", "property": "electric field gradients and quadrupole couplings", "method": {"name": "r²SCAN", "program": "dft", "known_error": "In our tests on 74 crystals, 83 quadrupole couplings of various elements lay typically 10% from the measured ones, and within 25% four times in five, though small ones can be far off."}, "notes": ["The gradients are for atoms at rest. Vzz is the tensor's principal value of largest size. A coupling is the size of eQVzz/h, for the isotope's tabulated quadrupole moment Q (Stone, IAEA, INDC(NDS)-0833, 2021).", "Our tests had no ²H.", "The remaining notes are on the crystal's structure and ground state.", "The gap in r²SCAN is typically 20 to 30% too narrow, by our tests."], "structure": {"cell": {"a": 4.059, "c": 5.942}, "sites": [["K", "1a", 0, 0, 0], ["Ga", "1b", "1/3", "2/3", 0.4533], ["As", "1c", "2/3", "1/3", 0.5915], ["H", "1b", "1/3", "2/3", 0.1791]], "relaxed_in": "r²SCAN", "starting_structure": "a calculated one from the Alexandria database"}, "values": {"sites": {"K": {"Vzz_1e21_V_per_m2": -0.068, "asymmetry": 0.0, "isotope": "39K", "quadrupole_coupling_size_MHz": 0.099, "highest_NQR_line_MHz": 0.05}, "Ga": {"Vzz_1e21_V_per_m2": -2.94, "asymmetry": 0.0, "isotope": "69Ga", "quadrupole_coupling_size_MHz": 12.1, "highest_NQR_line_MHz": 6.07}, "As": {"Vzz_1e21_V_per_m2": -13.7, "asymmetry": 0.0, "Vzz_axis": "along c", "isotope": "75As", "quadrupole_coupling_size_MHz": 103, "highest_NQR_line_MHz": 51.5}, "H": {"Vzz_1e21_V_per_m2": 0.81, "asymmetry": 0.0, "isotope": "2H", "quadrupole_coupling_size_MHz": 0.056, "highest_NQR_line_MHz": 0.042}}}, "ground_state": {"method": "r²SCAN", "program": "dft", "energy_above_hull_meV_per_atom": 0, "magnetic_order": "none"}, "notes_on_the_results": {"notes": ["By Löwdin's projections, As's p orbital along the axis of Vzz holds 1.56 electrons, and the two across it 1.19 each on average. These counts move charge from anions to cations, so they compare only between sites with like neighbours, and to about 0.03 electron. In our tests such counts followed large changes of a gradient, but not always those of about 10%."]}, "run_times": {"this_property": ["r²SCAN single point with electric field gradients (4 atoms, 486 k-points): 5 s on 4 vCPUs (AMD EPYC).", "r²SCAN single point (4 atoms, 486 k-points): 5 s on 4 vCPUs (AMD EPYC).", "Together these used 40 vCPU-seconds."]}}